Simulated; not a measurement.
{"formula": "BaPt2GaGe", "space_group": "P4/nmm", "property": "relaxed structure and formation energy", "method": {"name": "r²SCAN", "program": "our DFT code", "known_error": "On alloys and other crystals with few anions or none in our tests, it missed measured formation enthalpies by 0.05 eV per atom and volumes by 1.5% on average. Its competing phases and elements may have used any of our builds. Put on one zero, their energies agreed within 0.13 meV per atom in nine of ten, but about one magnetic run in fifty ended in another state."}, "notes": ["A learned potential took the relaxation's first steps, and DFT finished it. No distortion of lower symmetry was looked for, except any that an order of spins or orbitals brings, so the crystal may be unstable against one.", "The values with spin–orbit coupling rest on a further run, with no atom moved. All the others leave it out. In our tests on six compounds, our DFT code and VASP differed by 0.01 eV per atom on average in the coupling's effect on the formation energy.", "The hull is built from a list of measured and predicted phases of these elements, in the same method. Most of those were relaxed by a learned potential and then loosely by DFT, which in a few left the potential's cell as it was.", "In our tests the cohesive energies of 22 transition metals missed by 0.4 eV per atom on average, and a compound carries its elements' errors in proportion.", "The states at the Fermi level are averaged over about 0.1 eV.", "A label such as Pt1 counts that element's sites, in the structure's order.", "The formation energy is relative to bcc Ba, fcc Pt, α-Ga and diamond Ge.", "Our list of phases has no other structure of this formula, so none was compared."], "values": {"formation_energy_eV_per_atom": -0.835, "energy_above_hull_meV_per_atom": 61, "cohesive_energy_eV_per_atom": 4.86, "band_gap_eV": 0.0, "states_at_fermi_level_per_eV_per_atom": 0.62, "unenhanced_sommerfeld_coefficient_mJ_per_K2_per_mol_of_atoms": 1.46, "density_g_per_cm3": 10.57, "volume_Å3_per_atom": 21.04, "magnetic_order": "none", "formation_energy_with_spin_orbit_eV_per_atom": -0.81, "band_gap_with_spin_orbit_eV": 0.0, "states_at_fermi_level_with_spin_orbit_per_eV_per_atom": 0.6, "dimensions_of_bonding": 3, "is_polar": false, "nearest_neighbours_Å": {"Pt–Ge": 2.56, "Pt–Ga": 2.6, "Ba–Pt": 3.42}, "neighbours": {"Ba": "8 Pt (4 at 3.42 and 4 at 3.45 Å), 4 Ga at 3.44 Å and 4 Ge at 3.46 Å [1 more Ge at 3.86 Å]", "Pt1": "4 Ge at 2.56 Å, 4 Pt at 3.17 Å and 4 Ba at 3.45 Å", "Pt2": "4 Ga at 2.60 Å, 1 Ge at 2.70 Å and 4 Ba at 3.42 Å", "Ga": "4 Pt at 2.60 Å, 4 Ga at 3.17 Å and 4 Ba at 3.44 Å", "Ge": "5 Pt (4 at 2.56 and 1 at 2.70 Å) and 4 Ba at 3.46 Å [1 more Ba at 3.86 Å]"}, "lowest_mixture_of_other_formulas": [{"formula": "BaPtGe", "space_group": "P2_13", "share_of_atoms": 0.6, "formation_energy_eV_per_atom": -1.021, "structure_is_from": "the Materials Project"}, {"formula": "PtGa", "space_group": "P6_3/mmc", "share_of_atoms": 0.4, "formation_energy_eV_per_atom": -0.708, "structure_is_from": "Alexandria"}], "energy_above_that_mixture_meV_per_atom": 61}, "structure": {"origin_choice": 2, "cell": {"a": 4.479, "c": 10.49}, "sites": [["Ba", "2c", 0.25, 0.25, 0.2506], ["Pt", "2a", 0.75, 0.25, 0], ["Pt", "2c", 0.25, 0.25, 0.6253], ["Ga", "2b", 0.75, 0.25, 0.5], ["Ge", "2c", 0.25, 0.25, 0.8827]], "relaxed_in": "r²SCAN", "before_relaxation": {"source": "a calculated one from the Open Quantum Materials Database", "space_group": "P4/nmm", "origin_choice": 2, "cell": {"a": 4.515, "c": 10.581}, "sites": [["Ba", "2c", 0.25, 0.25, 0.2498], ["Pt", "2a", 0.75, 0.25, 0], ["Pt", "2c", 0.25, 0.25, 0.6272], ["Ga", "2b", 0.75, 0.25, 0.5], ["Ge", "2c", 0.25, 0.25, 0.8812]]}}, "notes_on_the_results": {"notes": ["No lower state came from starting with parallel or opposed spins."]}, "run_times": {"relaxation_and_ground_state": ["The learned potential PET-MAD, first guess at the structure, which DFT may not use (10 atoms): 12 s on 4 vCPUs (AMD EPYC).", "Our DFT code, r²SCAN single point, 8 runs: from 12 s (10 atoms, 144 k-points, light settings) to 36 s (20 atoms, 72 k-points, spin-polarised, light settings) on 4 vCPUs (AMD EPYC), summing to 2.9 min.", "Our DFT code, r²SCAN single point, 2 runs (20 atoms, 72 k-points, spin-polarised, light settings): 16 to 17 s each on 16 vCPUs (AMD EPYC).", "Our DFT code, r²SCAN relaxation, 2 runs (10 atoms): 13 s (196 k-points, 7 steps) and 14 s (432 k-points, 5 steps) on 16 vCPUs (AMD EPYC).", "Our DFT code, r²SCAN single point with band energies (10 atoms, 216 k-points, bands at 121 k-points): 13 s on 16 vCPUs (AMD EPYC).", "Our DFT code, r²SCAN single point with density of states (10 atoms, 147 k-points, 1,176-point k-mesh for the density of states): 10 s on 16 vCPUs (AMD EPYC).", "Our DFT code, r²SCAN+SOC single point with density of states (10 atoms, 147 k-points, 1,176-point k-mesh for the density of states): 36 s on 16 vCPUs (AMD EPYC).", "Together these used 44 vCPU-minutes."]}}